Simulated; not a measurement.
{"title": "First ligand exchange, on hydroxylated monoclinic ZrO₂(-111), with 2.3 terminal OH, 2.3 bridging OH and 2.3 H₂O per nm²: WF₆ binds at O–H and loses F as HF", "sort": "first ligand exchange", "process": "Steps of this sort occur in a precursor's half-cycle of atomic layer deposition. These molecules and this surface are one of many combinations that were calculated for comparison, and need not be a working process.", "equation": "O–H* + WF₆ → O–WF₅* + HF", "notation": "A star marks what is bound to the surface.", "surface": "hydroxylated monoclinic ZrO₂(-111), with 2.3 terminal OH, 2.3 bridging OH and 2.3 H₂O per nm²", "molecules": ["WF₆, tungsten hexafluoride", "HF, hydrogen fluoride"], "series": [{"series": "on several surfaces: WF₆ binds at X–H and loses F as HF", "what_changes": "the surface", "here": "hydroxylated monoclinic ZrO₂(-111), with 2.3 terminal OH, 2.3 bridging OH and 2.3 H₂O per nm²"}], "method": {"slab": "The slab was cut from the bulk crystal, with 3 trilayers, of which the lowest is held. Water was partly split on it, at places that were sought with the learned potential PET-MAD and ranked in r²SCAN+rVV10. Its back has the same ending, which is held too. The cell has r²SCAN+rVV10's own lattice constants. For this record DFT relaxed all but the 54 held atoms of the slab's 144 (Zr₃₆H₂₄O₈₄), in a periodic cell of 11.97 by 12.18 Å at 114° (1.33 nm²) that is 27.5 Å high. Any DFT that went into making the slab beforehand, as for its lattice constants, was done in our DFT code, another plane-wave PAW code.", "dft": "Plane-wave PAW DFT in VASP 6.6.1, with a cutoff of 500 eV, the Γ point alone, Gaussian smearing of 0.01 eV and a dipole correction. Each gas is one molecule in a box, at the same cutoff. The PAW datasets are VASP's F_GW_new, H_GW, O_GW_new, W_sv_GW and Zr_sv_GW, whose projectors are applied in real space on slabs. Structures were converged on r²SCAN+rVV10's own forces, to 0.03 eV/Å unless a doubt says otherwise, by our optimiser, in which a learned potential only chooses the next point. Each energy is then a single point from a fresh start, with its total moment held at a whole number. Where a closed shell on a slab had orbitals that polarise easily, or a narrow gap, a start with opposed moments was tried too, and a triplet if that won, if the gap was narrow or, in r²SCAN+rVV10, if one atom had filled and empty levels close together. A molecule with a small gap was tried at other total moments. Other methods began from r²SCAN+rVV10's moments, and on a slab kept an open shell's total. The lowest state is given, and that search can miss a lower one. The values in HSE06-D3(BJ), rev-vdW-DF2 and RPBE are such single points on r²SCAN+rVV10's structures, and not those methods' own minima or saddles. RPBE has no dispersion term, so can put a state that dispersion binds, as it does a large adsorbed molecule, far too high. Short launches in RPBE start each run, seed its spins, and print the charges of r²SCAN+rVV10's orbitals, which they then hold still. Their energies and forces, of which VASP can warn, aren't used.", "search": "Paths were searched with the potential PET-MAD (PET-MAD-S 1.6, learned from r²SCAN without spin), with D3(BJ) added. From 30 choices of reacting atoms it relaxed 220 poses with the bonds half made, tried to climb from 35 of them to saddles, and drove the bonds from 20 other starts, and found 11 paths, repeats included. The choices were of these sorts: at an OH₂ bonded to one Zr, with that group's own hydrogen; at an OH bonded to one Zr, with that group's own hydrogen; at an OH bonded to two Zr, with that group's own hydrogen; at an OH₂ bonded to one Zr, with the proton of a neighbour, an OH bonded to one Zr; at an OH bonded to two Zr, with the proton of a neighbour, an OH bonded to one Zr; at an OH bonded to one Zr, with the proton of a neighbour, an OH₂ bonded to one Zr; at an OH bonded to one Zr, with the proton of a neighbour, an OH bonded to two Zr; at an OH bonded to one Zr, with that group's own hydrogen, from a start that also touches an OH₂ bonded to one Zr; and 4 more. A second learned potential made 189 further searches for saddles and relaxed 200 poses of the adsorbed gas. The path that is given began as the second potential's proposal. 6 of the lowest paths were then tried in DFT. The record gives one that runs downhill from the gas if there is one, and otherwise the lowest, preferring those without side reactions. Each saddle has a negative curvature in DFT, and was followed down on both sides. A lower path, or another reaction altogether, may exist. Any barrier between the gas and the path's start wasn't searched for in DFT.", "zero_point_terms": "They are harmonic, from the vibrations of 13 atoms at and around the reacting bonds, with all the others held. Each is for r²SCAN+rVV10's own states, and needn't suit a method whose value is between others. DFT's are from central differences of 0.03 Å, which soften the turning of an X–H, so that a free H₂'s or HF's reads up to about 200i cm⁻¹. "}, "known_errors": ["This sort of step missed our check against measurements. Against 4 measured apparent activation energies, of silanes with silica's OH and of water with Al–CH₃, with zero-point terms added, r²SCAN+rVV10 was off by 0.27 eV on average (31% of their mean size), and too low in 2. On the same structures the error was 0.26 eV (30%) in HSE06-D3(BJ), 0.28 eV (33%) in rev-vdW-DF2, 0.48 eV (56%) in RPBE. Of 5 differences over 0.3 eV between those cases, r²SCAN+rVV10 had the right sign in 3, and was off by 0.45 eV (55%) on average. One reference was measured in supercritical CO₂, and one is our slope through two measured rates. No barrier of a metal precursor, or on a nitride, was checked. As a rough test of energies, one molecule's ligand exchanges in r²SCAN+rVV10 released this share of a whole cycle's measured heat, which includes the film's condensation: 72% for Al₂O₃. These checks, and any counts of repeated searches, are from calculations in our DFT code, another code. On our DFT code's structures for 81 cases, VASP's barriers and energies differed from that code's by a mean 0.016 eV in r²SCAN+rVV10 (1.4% of their mean size), by 0.009 eV or less in HSE06-D3(BJ) and RPBE (under 1%), and by 0.031 eV in rev-vdW-DF2 (3%). In the 38 quickest of 64 cases that were repeated whole, r²SCAN+rVV10's values differed by a median 0.013 eV (1%). But three of those searches ended with another path or site, and had values up to fourfold, or 1.5 eV, apart.", "In 97 random steps of this kind, searched with one potential, a second search with twice the tries found a path more than 0.1 eV lower, or one with no barrier, in 16, where barriers averaged 0.9 eV. Three slower ones hadn't ended, and neither search can find a mechanism that wasn't among its routes.", "In our DFT code, a finer k-mesh moved barriers and reaction energies by under 0.01 eV on average (under 1%), and by 0.17 eV at most.", "Energies are electronic ones, extrapolated to no smearing, with no zero-point, thermal or entropy terms and no spin–orbit coupling. They hold for this slab and coverage, and the slab's size wasn't varied for this case."], "doubts": ["Some of these results are doubtful; see the notes after them."], "reacting_bonds": {"site_and_mechanism": "at an OH bonded to one Zr, with that group's own hydrogen, from a start that also touches an O atom bonded to three Zr", "bonds_to_form": ["H144–F146", "W145–O130"], "bonds_to_break": ["O130–H144"], "pairs_that_the_search_drew_together": ["W145–O118"], "bonds_free_to_break_or_stay": ["W145–F146"]}, "outcome": "Two saddles were found on the path.", "values": [{"quantity": "barrier, for a later part of the step", "definition": "The energy of saddle 1 less that of the adsorbed complex. It's the path's largest rise from a minimum to a later saddle. The path itself starts 0.25 eV above the latter, and no barrier between those two was calculated.", "eV": {"r²SCAN+rVV10": 0.62, "HSE06-D3(BJ)": 0.46, "rev-vdW-DF2": 0.5, "RPBE": 0.03}, "agreement": "The slab's 3 methods with dispersion span 0.16 eV, or 26% of r²SCAN+rVV10's value.", "zero_point_term_to_add_eV": {"r²SCAN+rVV10": -0.1}}, {"quantity": "saddle's energy from the gas, for a later part of the step", "definition": "The energy of saddle 1 less that of the reactants apart. It's negative where the saddle lies below the gas's level.", "eV": {"r²SCAN+rVV10": -1.41, "HSE06-D3(BJ)": -1.39, "rev-vdW-DF2": -0.87, "RPBE": 0.76}, "agreement": "The slab's 3 methods with dispersion agree on the sign, and span 0.54 eV, or 38% of r²SCAN+rVV10's value. RPBE, without dispersion, has the opposite sign to r²SCAN+rVV10.", "zero_point_term_to_add_eV": {"r²SCAN+rVV10": 0.0}}, {"quantity": "reverse barrier, for a part of the step", "definition": "The energy of saddle 1 less that of the path's end. It's the largest such rise on the way back from the path's end.", "eV": {"r²SCAN+rVV10": 0.69, "HSE06-D3(BJ)": 0.76, "rev-vdW-DF2": 0.72, "RPBE": 0.67}, "agreement": "The slab's 3 methods with dispersion span 0.07 eV, or 10% of r²SCAN+rVV10's value.", "zero_point_term_to_add_eV": {"r²SCAN+rVV10": -0.03}}, {"quantity": "largest rise", "definition": "Each method's own largest rise from one state to a later one, between the reactants and the products, among the states that it calculated. In r²SCAN+rVV10 it's from the path's end to the products apart.", "eV": {"r²SCAN+rVV10": 0.62, "HSE06-D3(BJ)": 0.56, "rev-vdW-DF2": 0.55, "RPBE": 0.76}, "agreement": "The slab's 3 methods with dispersion span 0.07 eV, or 11% of r²SCAN+rVV10's value.", "zero_point_term_to_add_eV": {"r²SCAN+rVV10": -0.07}}, {"quantity": "adsorption energy", "definition": "The energy of the adsorbed complex less that of the reactants apart. It's negative where the gas binds, before it reacts. Only places near the reacting sites were searched.", "eV": {"r²SCAN+rVV10": -2.03, "HSE06-D3(BJ)": -1.86, "rev-vdW-DF2": -1.37, "RPBE": 0.73}, "agreement": "The slab's 3 methods with dispersion agree on the sign, and span 0.66 eV, or 33% of r²SCAN+rVV10's value. RPBE, without dispersion, has the opposite sign to r²SCAN+rVV10.", "zero_point_term_to_add_eV": {"r²SCAN+rVV10": 0.1}}, {"quantity": "reaction energy", "definition": "The energy of the products apart less that of the reactants apart. It's negative where the step releases energy. The surface after was relaxed from this path's end, and may not be in its lowest form.", "eV": {"r²SCAN+rVV10": -1.48, "HSE06-D3(BJ)": -1.59, "rev-vdW-DF2": -1.05, "RPBE": 0.35}, "agreement": "The slab's 3 methods with dispersion agree on the sign, and span 0.54 eV, or 36% of r²SCAN+rVV10's value. RPBE, without dispersion, has the opposite sign to r²SCAN+rVV10.", "zero_point_term_to_add_eV": {"r²SCAN+rVV10": -0.05}}, {"quantity": "reaction energy to the lowest product found", "definition": "The same equation's energy, to the lowest product of a separate search over sites and conformers, which a learned potential proposed and DFT relaxed. No path to that product was calculated. This case's series take this value. Its route or site, before it relaxed: at an OH bonded to one Zr, with that group's own hydrogen, from a start that also touches an O atom bonded to three Zr. In it O118 is bonded to W145, Zr115, Zr103 and Zr112; O130 is bonded to W145 and Zr103; W145 is bonded to O130, F149, F148, F147, F150, F151 and O118.", "eV": {"r²SCAN+rVV10": -1.59, "HSE06-D3(BJ)": -1.73, "rev-vdW-DF2": -1.17, "RPBE": 0.16}, "agreement": "The slab's 3 methods with dispersion agree on the sign, and span 0.56 eV, or 35% of r²SCAN+rVV10's value. RPBE, without dispersion, has the opposite sign to r²SCAN+rVV10."}, {"quantity": "reaction energy before anything leaves", "definition": "The energy of the path's end less that of the reactants apart.", "eV": {"r²SCAN+rVV10": -2.1, "HSE06-D3(BJ)": -2.15, "rev-vdW-DF2": -1.59, "RPBE": 0.09}, "agreement": "The slab's 3 methods with dispersion agree on the sign, and span 0.56 eV, or 27% of r²SCAN+rVV10's value. RPBE, without dispersion, has the opposite sign to r²SCAN+rVV10.", "zero_point_term_to_add_eV": {"r²SCAN+rVV10": 0.02}}, {"quantity": "desorption energy of what leaves", "definition": "The energy of the products apart less that of the path's end. It includes the surface's relaxation afterwards, and no barrier to it was searched for.", "eV": {"r²SCAN+rVV10": 0.62, "HSE06-D3(BJ)": 0.56, "rev-vdW-DF2": 0.55, "RPBE": 0.26}, "agreement": "The slab's 3 methods with dispersion agree on the sign, and span 0.07 eV, or 11% of r²SCAN+rVV10's value. RPBE, without dispersion, has the same sign as r²SCAN+rVV10.", "zero_point_term_to_add_eV": {"r²SCAN+rVV10": -0.07}}], "notes": ["No rate is given, since the barrier or the vibrations that were calculated don't support one.", "HSE06-D3(BJ)'s exact exchange is on VASP's coarser grid (PRECFOCK = Fast). "], "states": {"about": "All of these are r²SCAN+rVV10's, unless a key names another method. An atom's number is its place in the cell, and a bonded neighbour is any atom within about 1.3 times the sum of the covalent radii, which at a saddle can be a mere contact. Energies count from the surface before the step, with any arriving gas far away. An imaginary wavenumber is from DFT's curvature along a direction that the optimiser's model gave, so its size is roughly a lower limit. Stiff vibrations are the harmonic ones above 1300 cm⁻¹, of the atoms around the reacting bonds alone. A slab's gap and edges are those of the whole thin slab at its k-points, surface states and underside included, so they aren't the material's own. Where a molecule has no bound empty level, its LUMO is a state of its box. The dipole is the whole cell's, and is positive where its positive end is on top. Bader's charges are from VASP's smooth valence density, in basins that critic2 found, and in tests lay up to 0.23 e from those of our DFT code (about 6% of Si's, and 10% of H's). ", "in_order": [{"state": "the surface before the step", "is": "a minimum", "lengths_Å": {"O130–H144": 0.96}, "stiff_vibrations_per_cm": [3794], "bonded_neighbours_Å": {"O118": "Zr115 2.17, Zr103 2.19, Zr112 2.19", "O130": "H144 0.96, Zr103 2.11", "H144": "O130 0.96"}, "bader_charges_e": {"O118": -1.35, "O130": -1.32, "H144": 0.62}, "gap_eV": {"r²SCAN+rVV10": 4.48, "HSE06-D3(BJ)": 5.58}, "band_edges_from_the_vacuum_eV": {"r²SCAN+rVV10": {"highest_filled": -6.65, "lowest_empty": -2.17}, "HSE06-D3(BJ)": {"highest_filled": -7.37, "lowest_empty": -1.79}}, "dipole_e_Å": -0.01}, {"state": "the arriving gas", "is": "a molecule of WF₆", "lengths_Å": {"W145–F146": 1.84}, "bonded_neighbours_Å": {"W145": "F146 1.84, F147 1.84, F150 1.84, F149 1.84, F148 1.84, F151 1.84", "F146": "W145 1.84"}, "bader_charges_e": {"W145": 3.44, "F146": -0.57}, "homo_lumo_gap_eV": {"r²SCAN+rVV10": 5.91, "HSE06-D3(BJ)": 7.31}}, {"state": "the adsorbed complex", "is": "a minimum off the path, the lowest that was found with the gas whole, which may lie at another site", "energy_eV": -2.03, "lengths_Å": {"W145–F146": 2.05, "W145–O118": 1.94, "W145–O130": 1.97}, "stiff_vibrations_per_cm": [3405], "bonded_neighbours_Å": {"O118": "W145 1.94, Zr115 2.30, Zr103 2.39, Zr112 2.44", "O130": "H144 0.98, W145 1.97, Zr103 2.36", "W145": "F148 1.86, F150 1.88, F151 1.89, F146 2.05, F147 2.09, F149 2.11, O118 1.94, O130 1.97", "F146": "W145 2.05, Zr112 2.26"}, "bader_charges_e": {"O118": -1.23, "O130": -1.23, "W145": 3.31, "F146": -0.71, "sum over the atoms from the gas": -0.65}, "gap_eV": {"r²SCAN+rVV10": 2.69, "HSE06-D3(BJ)": 3.71}, "dipole_e_Å": -0.36, "other_bonds_since_the_reactants": "Zr103–F149, Zr112–F146 and Zr115–F147 formed"}, {"state": "the path's start", "is": "a minimum", "energy_eV": -1.78, "lengths_Å": {"H144–F146": 2.21, "W145–O130": 1.91, "O130–H144": 0.97, "W145–O118": 1.93, "W145–F146": 2.21}, "other_bonds_since_the_reactants": "Zr103–F148, Zr112–F147 and Zr115–F146 formed, and Zr103–O130 and Zr112–O118 parted"}, {"state": "saddle 1", "is": "a saddle", "energy_eV": -1.41, "lengths_Å": {"H144–F146": 1.37, "W145–O130": 1.81, "O130–H144": 1.06, "W145–O118": 1.99, "W145–F146": 3.14}, "angles_deg": {"O130–H144–F146": 158, "W145–F146–H144": 44, "H144–O130–W145": 108, "F146–W145–O130": 49}, "stiff_vibrations_per_cm": [2243], "bonded_neighbours_Å": {"O118": "W145 1.99, Zr115 2.21, Zr103 2.22", "O130": "H144 1.06, W145 1.81", "H144": "O130 1.06", "W145": "O130 1.81, O118 1.99, F149 1.86, F151 1.88, F150 1.90, F147 2.00, F148 2.07", "F146": "Zr115 2.19"}, "bader_charges_e": {"O118": -1.26, "O130": -1.08, "H144": 0.71, "W145": 3.29, "F146": -0.77}, "gap_eV": {"r²SCAN+rVV10": 2.89, "HSE06-D3(BJ)": 3.94}, "dipole_e_Å": -0.47, "other_bonds_since_the_reactants": "Zr103–F148, Zr112–F147 and Zr115–F146 formed, and Zr103–O130 and Zr112–O118 parted"}, {"state": "intermediate 1", "is": "a minimum", "energy_eV": -1.92, "lengths_Å": {"H144–F146": 1.45, "W145–O130": 1.82, "O130–H144": 1.02, "W145–O118": 1.89, "W145–F146": 3.21}, "other_bonds_since_the_reactants": "Zr103–F147, Zr103–F148 and Zr115–F146 formed, and Zr103–O130 parted"}, {"state": "saddle 2", "is": "a saddle", "energy_eV": -1.74, "lengths_Å": {"H144–F146": 0.98, "W145–O130": 1.73, "O130–H144": 1.44, "W145–O118": 1.94, "W145–F146": 3.76}, "angles_deg": {"O130–H144–F146": 166, "W145–F146–H144": 27, "H144–O130–W145": 134, "F146–W145–O130": 29}, "stiff_vibrations_per_cm": [2858], "bonded_neighbours_Å": {"O118": "W145 1.94, Zr115 2.30, Zr103 2.46, Zr112 2.63", "O130": "W145 1.73", "H144": "F146 0.98", "W145": "O130 1.73, O118 1.94, F151 1.86, F149 1.92, F150 1.99, F147 2.09, F148 2.10", "F146": "H144 0.98"}, "bader_charges_e": {"O118": -1.25, "O130": -0.92, "H144": 0.78, "W145": 3.2, "F146": -0.82}, "gap_eV": {"r²SCAN+rVV10": 3.58, "HSE06-D3(BJ)": 4.64}, "dipole_e_Å": -0.61, "other_bonds_since_the_reactants": "Zr103–F147 and Zr103–F148 formed, and Zr103–O130 and Zr112–O118 parted"}, {"state": "the path's end", "is": "a minimum", "energy_eV": -2.1, "lengths_Å": {"H144–F146": 0.96, "W145–O130": 1.79, "O130–H144": 1.57, "W145–O118": 1.88, "W145–F146": 3.89}, "stiff_vibrations_per_cm": [3176], "bonded_neighbours_Å": {"O118": "W145 1.88, Zr112 2.35, Zr115 2.48, Zr103 2.48", "O130": "W145 1.79, Zr115 2.32", "H144": "F146 0.96", "W145": "O130 1.79, O118 1.88, F151 1.87, F149 1.88, F150 1.95, F147 2.06, F148 2.15", "F146": "H144 0.96"}, "bader_charges_e": {"O118": -1.22, "O130": -1.05, "H144": 0.77, "W145": 3.23, "F146": -0.8}, "gap_eV": {"r²SCAN+rVV10": 3.13, "HSE06-D3(BJ)": 4.16}, "dipole_e_Å": -0.54, "other_bonds_since_the_reactants": "Zr103–F147, Zr103–F148 and Zr115–O130 formed, and Zr103–O130 parted"}, {"state": "the surface after the step", "is": "a minimum", "lengths_Å": {"W145–O130": 1.77, "W145–O118": 1.9}, "bonded_neighbours_Å": {"O118": "W145 1.90, Zr112 2.36, Zr115 2.44, Zr103 2.46", "O130": "W145 1.77, Zr115 2.30", "W145": "O130 1.77, O118 1.90, F151 1.88, F149 1.88, F150 1.97, F147 2.09, F148 2.15"}, "bader_charges_e": {"O118": -1.23, "O130": -0.98, "W145": 3.21}, "gap_eV": {"r²SCAN+rVV10": 3.29, "HSE06-D3(BJ)": 4.34}, "band_edges_from_the_vacuum_eV": {"r²SCAN+rVV10": {"highest_filled": -7.27, "lowest_empty": -3.98}, "HSE06-D3(BJ)": {"highest_filled": -8.02, "lowest_empty": -3.68}}, "dipole_e_Å": -0.46, "other_bonds_since_the_reactants": "Zr103–F147, Zr103–F148 and Zr115–O130 formed, and Zr103–O130 parted"}, {"state": "the leaving gas", "is": "a molecule of HF", "lengths_Å": {"H144–F146": 0.92}, "stiff_vibrations_per_cm": [4055], "bonded_neighbours_Å": {"H144": "F146 0.92", "F146": "H144 0.92"}, "bader_charges_e": {"H144": 0.76, "F146": -0.76}, "homo_lumo_gap_eV": {"r²SCAN+rVV10": 9.72, "HSE06-D3(BJ)": 10.73}}]}, "structures": {"about": "Positions in Å of the reacting groups and the atoms that hold them, with the vacuum along +z. The slab is periodic in its plane, so two bonded atoms may be printed a cell apart. The minima and saddles are r²SCAN+rVV10's.", "the path's start": "Zr103 1.93 5.78 14.77; Zr112 4.55 3.08 15.22; Zr115 5.08 7.44 15.27; O118 3.82 5.77 15.95; O130 2.38 7.30 17.80; H144 2.85 8.05 18.18; W145 3.45 5.72 17.85; F146 4.82 7.40 17.41; F147 3.38 3.78 17.10; F148 1.60 5.34 16.92; F149 2.49 4.72 19.08; F150 5.20 5.01 18.09; F151 4.00 6.52 19.47", "saddle 1": "Zr103 1.96 5.79 14.82; Zr112 4.57 3.05 15.18; Zr115 5.08 7.44 15.33; O118 3.75 5.87 16.13; O130 2.98 7.20 18.22; H144 3.86 7.73 17.95; W145 3.32 5.43 18.02; F146 5.12 7.94 17.46; F147 3.19 3.68 17.07; F148 1.53 5.55 16.99; F149 2.02 4.54 19.02; F150 5.16 4.95 17.86; F151 4.04 5.51 19.75", "saddle 2": "Zr103 1.95 5.79 14.85; Zr112 4.58 3.19 15.06; Zr115 5.13 7.43 15.23; O118 4.08 5.57 16.08; O130 3.89 7.27 18.52; H144 5.13 8.02 18.45; W145 3.36 5.76 17.88; F146 5.96 8.46 18.18; F147 2.02 4.57 16.80; F148 2.26 7.03 16.62; F149 1.67 6.05 18.73; F150 5.26 5.26 18.21; F151 3.29 4.30 19.03", "the path's end": "Zr103 1.94 5.77 14.82; Zr112 4.58 3.17 15.05; Zr115 5.12 7.46 15.30; O118 4.10 5.29 15.93; O130 4.58 7.33 17.56; H144 4.16 8.68 18.23; W145 3.67 5.79 17.70; F146 4.04 9.55 18.64; F147 2.00 4.79 17.02; F148 2.40 7.04 16.50; F149 2.47 6.63 18.87; F150 5.46 5.17 18.16; F151 3.46 4.42 18.96"}, "notes_on_the_results": {"doubts": ["At the path's start W145–F146 lengthened by over a fifth already. No saddle was located for that, and one may lie higher."]}, "run_times": ["search for the step's paths with the learned potential PET-MAD and D3(BJ) (151 atoms): 14,267 s on 16 vCPUs (AMD EPYC).", "first guesses at the step's saddles with the learned potential PET-MAD and D3(BJ) (151 atoms): 881 s on 16 vCPUs (AMD EPYC).", "searches for saddles and their ends with a learned potential, and not DFT, 3 runs (151 atoms): 33 to 777 s each on one shared H100.", "turning groups about their bonds, with no energies: 3 s on 4 vCPUs (AMD EPYC).", "relaxations with a learned potential, and not DFT, 2 runs (149 to 151 atoms): 28 to 44 s each on one shared H100.", "checks of the proposed structures with the learned potential PET-MAD and D3(BJ), 2 runs (151 atoms): 70 to 593 s each on 8 vCPUs (AMD EPYC, Intel Xeon).", "r²SCAN+rVV10 relaxation in VASP, with the learned potential PET-MAD choosing the steps, 11 runs (144 to 151 atoms): 447 to 1,990 s each on 32 vCPUs (AMD EPYC, Intel Xeon).", "r²SCAN+rVV10 single point in VASP, after a rough start in RPBE, 16 runs (144 to 151 atoms): 359 to 692 s each on 32 vCPUs (AMD EPYC, Intel Xeon).", "r²SCAN+rVV10 relaxation of a molecule in VASP, with the learned potential PET-MAD choosing the steps, 2 runs (2 to 7 atoms): 138 to 1,359 s each on 8 vCPUs (AMD EPYC).", "r²SCAN+rVV10 single point of a molecule in VASP, after a rough start in RPBE, 2 runs (2 to 7 atoms): 88 to 162 s each on 8 vCPUs (AMD EPYC).", "r²SCAN+rVV10 search for saddles and their ends in VASP, with the learned potential PET-MAD choosing the steps (151 atoms): 29,332 s on 32 vCPUs (Intel Xeon).", "search for the lowest product with the learned potential PET-MAD and D3(BJ) (151 atoms): 781 s on 16 vCPUs (Intel Xeon).", "rev-vdW-DF2 single point in VASP, after a rough start in RPBE, 7 runs (144 to 151 atoms): 300 to 991 s each on 16 vCPUs (AMD EPYC, Intel Xeon).", "RPBE single point in VASP, after a rough start in RPBE, 7 runs (144 to 151 atoms): 257 to 566 s each on 16 vCPUs (AMD EPYC, Intel Xeon).", "HSE06-D3(BJ) single point in VASP, after a rough start in RPBE, 7 runs (144 to 151 atoms): 1,101 to 2,466 s each on 32 vCPUs (AMD EPYC).", "rev-vdW-DF2 single point of a molecule in VASP, after a rough start in RPBE, 2 runs (2 to 7 atoms): 43 to 128 s each on 8 vCPUs (AMD EPYC).", "RPBE single point of a molecule in VASP, after a rough start in RPBE, 2 runs (2 to 7 atoms): 24 to 72 s each on 8 vCPUs (AMD EPYC).", "HSE06-D3(BJ) single point of a molecule in VASP, after a rough start in RPBE, 2 runs (2 to 7 atoms): 32 to 55 s each on 8 vCPUs (AMD EPYC).", "r²SCAN+rVV10 force constants by finite differences in VASP, 6 runs (144 to 151 atoms): 4,790 to 12,333 s each on 32 vCPUs (AMD EPYC, Intel Xeon).", "r²SCAN+rVV10 force constants by finite differences in VASP, 2 runs (2 to 7 atoms): 316 to 1,571 s each on 8 vCPUs (AMD EPYC, Intel Xeon)."]}